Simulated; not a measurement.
{"formula": "Ag3BiO3", "space_group": "I4_1", "property": "elastic stiffness", "method": {"name": "r²SCAN, from the stresses under strains of about 1% with the atoms relaxed, at 0 K", "program": "dft", "known_error": "In our tests of r²SCAN on semiconductors and insulators without moments, the bulk modulus was typically 6% from the measured one (167 crystals), and the shear modulus 4%, mostly too high (57)."}, "notes": ["The constants are the independent ones, in Voigt's notation, with x along a and y in the plane of a and b.", "The first three moduli are a polycrystal's, as Hill's means of Reuss's and Voigt's bounds, and they give the sound speeds and the Debye temperature. The hydrostatic bulk modulus is a single crystal's, in the limit of zero pressure. The minimum conductivity is Cahill's estimate of what vibrations alone would carry in the same solid fully disordered, at high temperature, and isn't the crystal's.", "An elastically stable crystal can still have unstable vibrations.", "The values leave out spin–orbit coupling.", "The remaining notes are on the crystal's structure and ground state.", "r²SCAN puts Cu's and Ag's filled d levels too high, so such a compound's gap is typically 0.8 to 1.5 eV too narrow, and can close."], "values": {"bulk_modulus_GPa": 63.3, "shear_modulus_GPa": 18.4, "young_modulus_GPa": 50.3, "poisson_ratio": 0.37, "elastically_stable": true, "elastic_constants_GPa": {"C11": 81.4, "C12": 52.0, "C13": 53.3, "C33": 90.6, "C44": 21.3, "C66": 19.6, "C16": -3.5}, "density_g_per_cm3": 8.62, "hydrostatic_bulk_modulus_GPa": 63.2, "bulk_modulus_bounds_GPa": [63.2, 63.4], "shear_modulus_bounds_GPa": [18.0, 18.8], "universal_anisotropy_index": 0.21, "bulk_over_shear_modulus": 3.44, "young_moduli_along_x_y_z_GPa": [40.3, 40.3, 48.0], "linear_compressibilities_along_x_y_z_per_TPa": [5.82, 5.82, 4.18], "longitudinal_sound_speed_km_per_s": 3.19, "transverse_sound_speed_km_per_s": 1.46, "mean_sound_speed_km_per_s": 1.65, "debye_temperature_K": 195, "minimum_lattice_thermal_conductivity_W_per_m_K": 0.54}, "structure": {"cell": {"a": 14.276, "c": 8.783}, "sites": [["Ag", "8b", 0.0001, 0.2295, 0], ["Ag", "8b", 0.0263, 0.5886, 0.1168], ["Ag", "8b", 0.054, 0.4095, 0.7849], ["Ag", "8b", 0.0595, 0.9169, 0.2253], ["Ag", "8b", 0.1449, 0.1965, 0.7666], ["Ag", "8b", 0.1492, 0.7158, 0.2464], ["Bi", "8b", 0.0986, 0.7783, 0.6299], ["Bi", "8b", 0.0994, 0.2716, 0.3777], ["O", "8b", 0.0376, 0.9075, 0.6637], ["O", "8b", 0.0354, 0.3994, 0.3377], ["O", "8b", 0.0443, 0.2822, 0.6525], ["O", "8b", 0.0429, 0.7945, 0.3617], ["O", "8b", 0.1254, 0.245, 0.1317], ["O", "8b", 0.1277, 0.7558, 0.8762]], "relaxed_in": "r²SCAN", "starting_structure": "a measured one from the Crystallography Open Database"}, "ground_state": {"method": "r²SCAN", "program": "dft", "energy_above_hull_meV_per_atom": 3, "magnetic_order": "none"}, "run_times": {"this_property": ["r²SCAN relaxation in a fixed cell for the elastic constants, 5 runs (56 atoms, 24 k-points): from 31 s (1 step) to 5.7 min (5 steps) on 16 vCPUs, summing to 13 min."]}}